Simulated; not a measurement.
{"property": "XPS core-level shifts at a defect", "host": "α-Al₂O₃", "formula": "Al2O3", "space_group": "R-3c", "defect": "an interstitial Ta", "symbol": "Ta_i(+3)", "charge": 3, "series": ["Core-level shifts of Ta in α-Al₂O₃", "Core-level shifts of the host's atoms around an interstitial guest in α-Al₂O₃"], "method": "Every value is calculated by DFT, and not measured, in the plane-wave PAW program VASP 6.6.1. The cell has 190 sites, on a lattice from r²SCAN in our DFT code, with one mean-value k-point, a cutoff of 410 eV and the PAW files Al_GW, O and Ta_pv. The start is the lowest state of this charge in an earlier search of many sites, shapes and spins, in r²SCAN and HSE06. Its relaxation is in the meta-GGA r²SCAN, as a closed shell. That state's bonds, charges and core levels are used to choose at most three atoms, within 5.5 Å of the defect. On that structure, r²SCAN, the screened hybrid HSE06 and the GGA PBEsol give each one's binding energy as the difference of two total energies (ΔSCF), without and with a whole core hole. Its electron leaves the cell, the valence electrons relax, and the atoms and the other core electrons are held. The hole has no spin, and there is no spin–orbit coupling. Such an energy holds a constant of the PAW file, so only its shift is given, from a reference in the same supercell. Our own code aligns each cell with the perfect one by its far atoms' core levels, and takes out the potential of a charged defect's images, as Kumagai and Oba's point charges (Phys. Rev. B 89, 195205) in the crystal's calculated static permittivity. Bader charges are from critic2, with the smooth valence density summed in the whole density's basins, so they can differ from all-electron ones. The warm-ups start from neutral atoms' density, which in a charged cell draws a harmless warning from VASP's mixer (BRMIX).", "definitions": "A positive shift is to a higher binding energy. It's that between two peaks of one sample, with one Fermi level, in the limit of few defects. A defect that moves the Fermi level also moves all the peaks together, which isn't counted. A charged defect's own potential is counted, with no screening by free carriers or by a nearby defect of the other sign. The initial-state part is from the Kohn–Sham core level in the ground state, and the screening part is the rest, which is negative where the electrons screen the hole better than at the reference. The final state is the one that an SCF with a closed shell reached, and there are no satellites, widths or intensities. Few atoms lie beside a dilute defect, so a shift doesn't show that its peak could be seen. A small v is a vacancy.", "lab_check": "This method missed its lab check, whose mark was a mean miss of 25%. On 36 shifts of a host's atom with one or two known bonds changed, r²SCAN's mean miss was 0.63 eV, or 56% of the measured shifts' mean size (59% in HSE06 and 52% in PBEsol). Of the 34 that were measured at 0.3 eV or more, it gave 33 the right sign and 1 almost no shift, but it gave the smaller shift of Si–H in silicon the wrong sign. All are lines of O, C, Si, Ge or As, so no metal's line was checked, and none was measured at a lone defect in a bulk crystal. They are of the same bond at a surface, at an interface or in a film, where its strain, screening and charge differ. Our shift was too large in 13 of the 14 where our defect was charged (mostly O–H), and too small in 15 of the 22 where it was neutral. On 6 shifts between two forms of a guest, mostly in heavily doped or implanted samples, r²SCAN's mean miss was 2.55 eV (89%), with every sign right. Most of that miss is from two shifts in SiO₂ between forms of opposite charge, which it made about 2.5 times too large.", "known_error": "In our tests in r²SCAN, a cell about twice as large moved 35 shifts at 16 charged defects by a mean 0.02 eV (1.5% of their mean size) and at most 0.08, and 12 shifts at 6 neutral ones by a mean 0.04 eV (6%) and at most 0.15, at a deep defect in silicon. A cutoff of 600 eV with harder PAW files for the light elements moved 20 shifts by a mean 0.01 eV (0.7%). Like atoms' core levels in the perfect cells differ by up to 0.04 eV, and mostly by under 0.01, so a shift of under 0.1 eV means little. Searching 47 defects again, with three times the random moves, found a state that was over 0.1 eV lower at 5 of their 154 stable charges (3%), all in oxides.", "notes": ["In our test on one pair of gas molecules, the frozen core of this PAW file for Ta made the Ta 4f shift 16% larger than all-electron ΔSCF's in PySCF.", "In our tests on a few gas molecules, the frozen core of this PAW file for Al put two Al 2p shifts a mean 0.15 eV (12%) off all-electron ΔSCF's in PySCF."], "lines": [{"line": "Ta 4f", "atom": "Ta2", "which": "the defect's own Ta", "neighbours_in_r²SCAN": "6 O at 1.90 to 2.31 Å", "Bader_charge_in_r²SCAN_e": 1.77, "against": "the line of Ta_Al(+2) in the same crystal", "shift_eV": {"r²SCAN": -2.42, "HSE06": -2.62, "PBEsol": -2.13}, "agreement_between_methods": "The three methods agree on the sign. They span 0.49 eV, or 21% of their mean size.", "parts_in_r²SCAN_eV": {"initial_state": -2.46, "screening": 0.04}, "alignment_and_images_included_in_r²SCAN_eV": 0.37, "reference_sites_in_r²SCAN": [{"neighbours": "6 O at 1.91 to 2.04 Å", "Bader_charge_e": 2.93}]}, {"line": "Al 2p", "atom": "Al13", "which": "the Al whose bonds the defect changes most, or one of several such, which is on or near a site of its own, 2.5 Å from the nearest part of the defect", "neighbours_in_r²SCAN": "3 O at 1.76 Å", "Bader_charge_in_r²SCAN_e": 2.36, "against": "the line of Al in the perfect crystal", "note": "With the hole the far atoms feel only part of the charge that they do of a hole in the perfect crystal (74% in PBEsol). So some charge may have fallen towards that hole, or another final state may lie close by, and this shift is less sure.", "shift_eV": {"r²SCAN": -0.47, "HSE06": -0.39, "PBEsol": -0.39}, "agreement_between_methods": "The three methods agree on the sign. They span 0.08 eV, or 19% of their mean size.", "parts_in_r²SCAN_eV": {"initial_state": 0.08, "screening": -0.55}, "alignment_and_images_included_in_r²SCAN_eV": 1.01, "reference_sites_in_r²SCAN": [{"neighbours": "6 O at 1.86 to 1.97 Å", "Bader_charge_e": 2.51}]}, {"line": "O 1s", "atom": "O6", "which": "the O whose bonds the defect changes most, or one of several such, which is on or near a site of its own, 1.9 Å from the nearest part of the defect", "neighbours_in_r²SCAN": "2 Al at 1.80 to 1.82 Å and 1 Ta at 1.90 Å", "Bader_charge_in_r²SCAN_e": -1.43, "against": "the line of O in the perfect crystal", "shift_eV": {"r²SCAN": 0.91, "HSE06": 0.92, "PBEsol": 0.91}, "agreement_between_methods": "The three methods agree on the sign. They span 0.01 eV, or 1% of their mean size.", "parts_in_r²SCAN_eV": {"initial_state": 1.39, "screening": -0.48}, "alignment_and_images_included_in_r²SCAN_eV": 1.05, "reference_sites_in_r²SCAN": [{"neighbours": "4 Al at 1.86 to 1.97 Å", "Bader_charge_e": -1.67}]}], "structure_in_r²SCAN": {"shape": "One Al lies between the sites, with 6 O at 1.87 to 1.91 Å and 1 Al at 2.37 Å. One Ta lies 0.75 Å from a 6-fold site of Al, with 6 O at 1.90 to 2.31 Å. Those two atoms are 2.51 Å apart. Of the host's other atoms, these have drawn apart: O–Al from 1.97 to 2.67 Å, O–Al from 1.97 to 2.67 Å and O–Al from 1.97 to 2.67 Å.", "largest_force_eV_per_Å": 0.02, "nearest_and_most_shifted_atoms": {"columns": "atom, x, y and z (Å from the defect's middle), Bader charge (e), and initial-state shift (eV; Al 2p, O 1s and Ta 4f) from its own site in the perfect crystal, or for one of the defect's own atoms from its reference", "rows": ["Al1 0.000 0.000 -1.257 +2.48 +1.60", "Ta2 0.000 0.000 1.257 +1.77 -2.46", "O3 0.879 1.387 -0.361 -1.64 +1.86", "O4 -1.640 0.068 -0.361 -1.64 +1.86", "O5 0.762 -1.455 -0.361 -1.64 +1.86", "O6 1.821 0.001 1.782 -1.43 +1.39", "O7 -0.911 1.577 1.782 -1.43 +1.39", "O8 -0.910 -1.577 1.781 -1.43 +1.39", "O9 -0.796 -1.282 -2.425 -1.69 +1.92", "O10 -0.712 1.331 -2.425 -1.69 +1.92", "O11 1.509 -0.048 -2.425 -1.69 +1.92", "Al12 0.000 0.000 -3.627 +2.50 +1.25", "Al13 0.001 0.000 3.732 +2.36 +0.08", "Al14 -2.446 -1.441 -1.163 +2.51 +1.17", "Al15 2.471 -1.398 -1.163 +2.51 +1.17", "Al16 -0.024 2.839 -1.163 +2.51 +1.17"]}, "references": {"Ta_Al(+2)": "One Ta lies on a 6-fold site of Al, with 6 O at 1.91 to 2.04 Å."}, "primitive_cell_Å": ["-4.7596 0.0000 0.0000", "2.3798 -4.1219 0.0000", "-2.3798 1.3740 4.3321"], "supercell_matrix": [[-2, -3, -1], [0, 2, -1], [3, 0, -1]], "nearest_image_Å": 12.7}, "run_times": ["r²SCAN relaxation in VASP, with core levels and a triplet's single point, 2 runs (190 to 191 atoms): 561 to 630 s each on 16 vCPUs (AMD EPYC, Intel Xeon).", "r²SCAN relaxation of the perfect cell in VASP, with core levels and Bader charges (190 atoms): 284 s on 16 vCPUs (AMD EPYC).", "r²SCAN single point in VASP, and its Bader charges in critic2, 3 runs (190 to 191 atoms): 174 to 295 s each on 16 vCPUs (AMD EPYC, Intel Xeon).", "r²SCAN single points without a core hole and with each, in VASP, from a semilocal warm-up, 4 runs (190 to 191 atoms): 305 to 1,593 s each on 16 vCPUs (AMD EPYC).", "HSE06 single point without a core hole, in VASP, from a semilocal warm-up, 3 runs (190 to 191 atoms): 880 to 1,079 s each on 16 vCPUs (AMD EPYC).", "HSE06 single point with a core hole, in VASP, from a semilocal warm-up, 6 runs (190 to 191 atoms): 1,075 to 1,382 s each on 16 vCPUs (AMD EPYC, Intel Xeon).", "PBEsol single points without a core hole and with each, in VASP, from a semilocal warm-up, 4 runs (190 to 191 atoms): 177 to 514 s each on 16 vCPUs (AMD EPYC, Intel Xeon).", "PBEsol single point without a core hole, in VASP, from a semilocal warm-up (190 atoms): 63 s on 16 vCPUs (Intel Xeon)."]}